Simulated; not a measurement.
{"formula": "Hg2Ge2As3P", "space_group": "C2", "property": "surface energy and work function", "of": {"face": "(0 0 1)", "terminations": ["half a plane of As, with Hg at 0.77 Å beneath it as cut", "half a plane of As, with Hg at 0.77 Å beneath it as cut"]}, "method": {"name": "r²SCAN+rVV10 on a slab", "program": "dft", "known_error": "In our r²SCAN tests, work functions were 0.2 eV too low on average and up to 0.7 (37 faces of 16 crystals), and five elements' mean surface energies within 21% of measurement; compounds' are untested."}, "notes": ["The surface stress is rough: in our test on one face of a metal, it went from 0.8 to 1.9 N/m with the mesh and the thickness.", "The cut leaves half of one plane on each side, and a face that ends in a whole plane can have very different values.", "The cut breaks 8.1 Hg–As (2.64 to 2.65 Å) and 2.7 Ge–As (2.45 Å) bonds per nm², for the two new faces together.", "The slab's two sides end in the same planes, but their atoms may lie differently, so its energy and stress are their means, and any pair of numbers has one for each.", "The slab is bare and stoichiometric. A learned potential (PET-OMat) chose its cut and starting positions, from which r²SCAN+rVV10 relaxed it, with its middle held. A reconstruction may have been missed, and no other thickness was tried.", "The values leave out spin–orbit coupling."], "caution": "Some of these results are doubtful; see the notes after them.", "structure": {"cell": {"a": 12.597, "b": 5.904, "c": 5.866, "beta": 117.13}, "sites": [["Hg", "4c", 0.1197, 0, 0.8523], ["Ge", "4c", 0.1238, 0.5125, 0.3762], ["As", "2a", 0, 0.2838, 0], ["As", "4c", 0.2516, 0.2648, 0.7274], ["P", "2b", 0, 0.7226, 0.5]], "relaxed_in": "r²SCAN+rVV10", "starting_structure": "a calculated one from the Open Quantum Materials Database", "slab": {"atoms": 48, "thickness_A": 15.7, "surface_cell": {"a": 6.96, "b": 10.87, "gamma": 100.3}}}, "values": {"mean_surface_energy_J_per_m2": 0.66, "work_function_eV": null, "mean_tensile_surface_stress_averaged_over_directions_N_per_m": 1.7, "outer_atoms_move_out_from_slab_middle_A": [{"As": -0.22}, {"As": -0.2}]}, "ground_state": {"method": "r²SCAN+rVV10", "program": "dft", "energy_above_hull_meV_per_atom": 44, "magnetic_order": "none"}, "notes_on_the_results": {"notes": ["The crystal has next to no gap, but the slab has one of 0.20 eV, and its Fermi level is taken at the middle of that. So its levels are unreliable, and aren't given as values.", "Relaxing forms new As–As bonds of 2.60 Å.", "It moves As atoms by up to 1.1 Å, so the values are of a face that has rearranged, and may no longer end as it was cut.", "Another cut of this face gives 0.69 J/m², as the mean of its two sides.", "Another cut of this face, which the learned potential puts about as low or lower, wasn't calculated to the end or failed a check.", "The remaining notes are on the crystal's structure and ground state.", "The ground state's bands, in r²SCAN+rVV10, touch or overlap only slightly, and that functional can close a real gap."]}, "run_times": {"this_property": ["The learned potential PET-OMat, first guess at the structure, which DFT may not use (8 atoms): 7 s on 4 vCPUs (AMD EPYC).", "The learned potential PET-OMat, screening and relaxations of candidate slabs, 4 runs (at most 128 atoms): from 46 s (1 face) to 6.2 min (15 faces) on 16 vCPUs, summing to 9.1 min.", "r²SCAN+rVV10 relaxation in a fixed cell, 6 runs (cell with vacuum): from 57 s (24 atoms, 42 k-points, 6 steps) to 4.6 min (48 atoms, 24 k-points, 6 steps) on 16 vCPUs, summing to 14 min.", "r²SCAN+rVV10 single point, 10 runs: from 32 s (8 atoms, 1,040 k-points) to 1.9 min (16 atoms, 520 k-points) on 16 vCPUs, summing to 13 min.", "r²SCAN+rVV10 single point (16 atoms, 650 k-points): 4.2 min on 4 vCPUs (Intel Xeon 6975P-C).", "r²SCAN+rVV10 single point (8 atoms, 1,040 k-points): 4 s on one H100 GPU.", "r²SCAN+rVV10 single point with band energies, 3 runs (48 atoms, cell with vacuum): from 2.2 min (50 k-points, bands at 18 k-points) to 3.0 min (40 k-points, bands at 17 k-points) on 16 vCPUs (AMD EPYC), summing to 7.8 min.", "Together these used 12 vCPU-hours and 4 s of an H100.", "These runs were for 6 cuts of its faces together."]}}